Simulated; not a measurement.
{"material": "amorphous Hf₆₈Y₃₂ oxide", "family": "amorphous high-κ oxides", "design": {"base": "Hf", "second": "Y", "second_percent": 32, "third": null, "third_percent": 0, "fourth": null, "fourth_percent": 0, "nitrogen": 0}, "nominal_atomic_percent": {"Hf": 23.94, "O": 64.79, "Y": 11.27}, "method": "One cell of this glass, which learned potentials quenched from the melt and DFT then relaxed. One cell's values scatter about the glass's. Springs kept the hot anions from pairing. So fast a quench leaves more disorder than a real glass has, and the composition may really crystallise or unmix. VASP then calculated the cells in r²SCAN+rVV10 at one k-point, without spin. A cell counts as relaxed if no force is over 0.15 eV/Å. A learned potential proposes how the ions follow a strain or a field, and directions in which it slides are pinned. That can leave one cell's modulus a fifth too high. The moduli are Voigt's averages, an upper bound. Neighbours are counted within 1.32 times the cation's usual distance to its three nearest anions, and their means are over the cations. The mean bond length averages each kind of bond's median. The formation energy is from the elements' crystals and molecules, whose runs had their own cutoff and k-meshes, with no correction. The electrons' responses are plain r²SCAN's. The spectrum is of independent electrons on a finer mesh, with the empty bands raised by HSE06's shift. Tauc's line is fitted where α is 30,000 to 200,000 per cm, and no gap is given where it ends well below the cells' lowest transitions. The index is at 633 nm, from ε∞ in a finite field, with that spectrum's dispersion.", "check_against_measurements": {"summary": "Against measurements on dense films and bulk glasses of oxides and oxynitrides, this method's mean error, and its root-mean-square error in a change, were: density 1% low and 5% (45 cases); Young's modulus 18% low and 21% (29 cases); index 1% high and 3% (34 cases); dielectric constant κ 3% low and 37% (76 cases); Tauc gap 13% low and 23% (31 cases, and 1 with no value). Over amorphous materials of all sorts, they were 1% high and 2% for 50 bond lengths, and 1% high and 13% for 53 coordination numbers. No formation energy or thermal conductivity was compared.", "properties": {"density": {"bar": "met", "least_change_taken_as_resolved": "12%"}, "Young's modulus": {"bar": "missed, with an error in a change of 21% (23% among films), against a bar of 11% and 64% for predicting no change", "least_change_taken_as_resolved": "26%"}, "refractive index": {"bar": "missed, with an error in a change of 4.1% among films, against a bar of 3.5% and 19% for predicting no change", "least_change_taken_as_resolved": "7%"}, "dielectric constant κ": {"bar": "missed, with an error in a change of 37% (45% among films), against a bar of 15% and 90% for predicting no change", "least_change_taken_as_resolved": "57%"}, "Tauc gap": {"bar": "missed, with an error in a change of 23%, against a bar of 9% and 39% for predicting no change", "least_change_taken_as_resolved": "26%"}, "mean bond length": {"bar": "missed, with an error in a change of 2.7% among films, against a bar of 2% and 22% for predicting no change", "least_change_taken_as_resolved": "4%"}, "mean coordination number": {"bar": "missed, with an error in a change of 13% (15% among films), against a bar of 10% and 69% for predicting no change", "least_change_taken_as_resolved": "17%"}}}, "atoms_in_the_cell": {"Hf": 24, "O": 63, "Y": 10}, "density_g_per_cm3": 8.664, "youngs_modulus_gpa": 159.892, "mean_coordination": 6.941, "mean_bond_length_angstrom": 2.2, "formation_energy_ev_per_atom": -3.816, "bulk_modulus_gpa": 160.024, "shear_modulus_gpa": 59.953, "failures": [], "structure_from_the_learned_potential": {"cubic_cell_side_angstrom": 10.637, "positions_angstrom": {"Hf": [[2.868, 10.056, 5.943], [6.7, 10.211, 7.145], [1.554, 3.12, 4.519], [3.602, 5.247, 6.578], [8.598, 7.921, 4.548], [0.293, 1.689, 7.04], [6.918, 5.006, 4.249], [8.179, 2.195, 4.389], [6.445, 6.871, 1.381], [2.904, 2.18, 1.442], [9.729, 5.704, 2.373], [3.788, 5.015, 3.132], [5.09, 8.185, 9.401], [8.909, 1.187, 9.707], [10.187, 9.206, 7.431], [8.138, 10.383, 1.978], [5.232, 0.656, 10.467], [2.192, 7.458, 8.25], [3.527, 2.095, 7.923], [1.992, 7.044, 1.034], [8.415, 4.736, 10.008], [5.398, 7.828, 5.214], [10.426, 2.844, 1.655], [3.865, 9.19, 2.493]], "O": [[2.063, 0.634, 7.712], [0.472, 4.24, 3.063], [7.916, 3.853, 5.587], [1.006, 1.949, 0.343], [5.759, 10.085, 8.97], [10.418, 4.586, 0.516], [9.334, 1.407, 2.698], [1.46, 8.673, 6.704], [7.873, 6.531, 3.176], [7.033, 1.241, 5.766], [4.968, 5.599, 4.946], [2.851, 3.664, 8.991], [6.879, 7.31, 9.822], [1.66, 5.821, 7.151], [8.707, 2.834, 0.245], [6.868, 0.833, 3.114], [5.262, 2.171, 8.913], [6.247, 3.075, 3.868], [4.524, 6.829, 0.43], [6.526, 4.607, 0.14], [2.198, 1.069, 5.096], [9.548, 10.299, 0.365], [10.262, 10.604, 6.013], [8.308, 9.098, 8.187], [0.516, 8.456, 9.127], [3.459, 3.022, 3.53], [9.525, 7.665, 6.308], [4.531, 3.426, 6.655], [10.393, 0.337, 8.599], [3.228, 8.943, 9.02], [5.788, 8.23, 7.32], [9.972, 2.871, 8.435], [10.263, 6.775, 3.979], [2.442, 5.005, 4.808], [7.684, 1.133, 8.198], [3.238, 1.027, 10.261], [4.847, 2.517, 0.905], [7.346, 4.745, 8.271], [9.272, 9.466, 3.454], [10.274, 2.311, 5.105], [7.093, 9.153, 5.353], [7.142, 6.615, 5.542], [0.077, 7.214, 1.324], [4.43, 9.631, 4.586], [2.774, 6.811, 2.884], [3.545, 7.431, 6.037], [2.988, 4.388, 1.323], [7.604, 8.58, 1.399], [1.295, 1.871, 2.802], [3.812, 0.555, 2.434], [1.953, 9.212, 4.125], [4.168, 6.256, 8.336], [8.47, 3.964, 2.886], [8.375, 6.13, 0.85], [1.956, 6.229, 9.866], [9.495, 6.154, 8.99], [5.697, 5.166, 2.472], [1.715, 3.11, 6.673], [4.958, 9.423, 0.7], [4.566, 0.514, 6.638], [5.401, 7.842, 3.057], [7.184, 0.882, 0.428], [2.269, 8.991, 1.139]], "Y": [[6.709, 2.955, 7.308], [7.742, 6.847, 7.653], [6.796, 2.965, 1.617], [1.512, 10.393, 9.97], [1.506, 7.147, 4.918], [0.826, 4.527, 8.935], [4.979, 1.312, 4.346], [0.386, 0.137, 3.889], [4.392, 4.725, 10.187], [9.161, 8.007, 10.438]]}}, "structure_relaxed_by_dft": {"cubic_cell_side_angstrom": 10.581, "positions_angstrom": {"Hf": [[2.856, 9.916, 5.907], [6.63, 10.17, 7.144], [1.543, 3.065, 4.465], [3.414, 4.839, 6.692], [8.518, 7.884, 4.552], [0.298, 1.684, 6.999], [6.85, 5.002, 4.281], [8.123, 2.178, 4.355], [6.42, 6.815, 1.381], [2.867, 2.262, 1.404], [9.695, 5.695, 2.382], [3.778, 5.031, 3.174], [5.077, 8.186, 9.386], [8.862, 1.178, 9.662], [10.104, 9.171, 7.423], [8.088, 10.337, 1.979], [5.176, 0.634, 10.555], [2.241, 7.416, 8.107], [3.609, 1.893, 7.954], [2.086, 6.917, 1.0], [8.355, 4.731, 9.986], [5.329, 7.805, 5.235], [10.341, 2.84, 1.641], [3.829, 9.135, 2.512]], "O": [[2.04, 0.573, 7.612], [0.491, 4.221, 3.019], [7.905, 3.845, 5.563], [1.041, 2.063, 0.269], [5.723, 10.077, 9.003], [10.348, 4.567, 0.487], [9.284, 1.388, 2.693], [1.351, 8.614, 6.626], [7.83, 6.483, 3.182], [6.966, 1.233, 5.728], [4.864, 5.564, 5.028], [2.976, 3.76, 8.619], [6.831, 7.25, 9.809], [1.57, 5.789, 7.074], [8.626, 2.831, 0.251], [6.804, 0.871, 3.076], [5.332, 2.162, 8.909], [6.202, 3.075, 3.883], [4.45, 6.79, 0.421], [6.488, 4.699, 0.236], [2.265, 1.07, 5.011], [9.545, 10.273, 0.406], [10.19, 10.569, 5.987], [8.264, 9.042, 8.261], [0.532, 8.403, 9.068], [3.425, 3.021, 3.418], [9.403, 7.636, 6.316], [4.529, 3.12, 6.478], [10.365, 0.348, 8.574], [3.215, 8.907, 8.964], [5.776, 8.195, 7.347], [9.898, 2.862, 8.385], [10.203, 6.773, 3.986], [2.422, 4.937, 4.811], [7.689, 1.111, 8.121], [3.233, 1.091, 10.03], [4.787, 2.609, 0.829], [7.22, 4.727, 8.289], [9.2, 9.436, 3.475], [10.231, 2.295, 5.055], [7.023, 9.117, 5.357], [7.062, 6.598, 5.545], [0.158, 7.131, 1.318], [4.437, 9.667, 4.492], [2.783, 6.805, 2.916], [3.474, 7.755, 6.057], [2.953, 4.496, 1.278], [7.588, 8.522, 1.423], [1.274, 1.835, 2.729], [3.844, 0.58, 2.208], [1.97, 9.161, 4.05], [4.118, 6.165, 8.151], [8.448, 3.924, 2.86], [8.371, 6.132, 0.866], [1.987, 6.181, 9.741], [9.458, 6.092, 8.94], [5.67, 5.129, 2.517], [1.716, 3.111, 6.584], [4.99, 9.303, 0.728], [4.573, 0.363, 6.692], [5.346, 7.758, 3.084], [7.146, 0.877, 0.429], [2.296, 8.896, 1.103]], "Y": [[6.71, 2.93, 7.275], [7.673, 6.817, 7.651], [6.722, 2.983, 1.644], [1.522, 10.291, 9.93], [1.515, 7.071, 4.899], [0.778, 4.535, 8.912], [4.9, 1.363, 4.396], [0.385, 0.117, 3.862], [4.416, 4.719, 10.066], [9.168, 7.972, 10.403]]}}, "run_times": ["melt and quench on the learned potential PET-MAD-S 1.6 (with VASP's single points, to correct its pressure), 5 runs (97 to 102 atoms): 4,033 to 11,276 s each on 4 vCPUs (AMD EPYC, Intel Xeon).", "r²SCAN+rVV10 relaxation in VASP, 6 runs (97 to 102 atoms): 285 to 1,017 s each on 16 vCPUs (AMD EPYC, Intel Xeon).", "r²SCAN response to a field in VASP, 4 runs (97 to 102 atoms): 1,213 to 3,642 s each on 16 vCPUs (AMD EPYC, Intel Xeon).", "r²SCAN+rVV10 force constants in VASP, 4 runs (97 to 102 atoms): 476 to 817 s each on 16 vCPUs (AMD EPYC, Intel Xeon).", "r²SCAN+rVV10 elastic constants in VASP, 6 runs (97 to 102 atoms): 798 to 1,555 s each on 16 vCPUs (AMD EPYC, Intel Xeon).", "HSE06 levels in VASP, 4 runs (97 to 102 atoms): 231 to 325 s each on 16 vCPUs (AMD EPYC).", "r²SCAN optical spectrum in VASP, 4 runs (97 to 102 atoms): 488 to 1,230 s each on 16 vCPUs (AMD EPYC, Intel Xeon).", "melt and quench on the learned potential PET-MAD-S 1.6 (97 atoms): 5,212 s on 4 vCPUs (Intel Xeon)."]}